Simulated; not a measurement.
{"formula": "Ra2CdO2Cl2", "space_group": "C2/m", "property": "refractive index and optical absorption", "method": {"name": "r²SCAN+rVV10 by independent particles, moved to HSE06's gap, without excitons, local fields, phonons or spin–orbit coupling", "program": "dft", "known_error": "In our tests on 54 crystals with direct gaps over 1.2 eV, it missed the refractive index measured below the gap by 3% on average, while Abbe numbers were about a quarter too high, and absorption near the edge was often only half the measured."}, "notes": ["The remaining notes are on the crystal's structure and ground state.", "Nearly all the compounds of Ra from which the hull is built are copies of like elements' compounds, so a missing competing phase is likelier than usual.", "The gap in r²SCAN+rVV10 is typically 20 to 30% too narrow, by our tests."], "caution": "Some of these results are doubtful; see the notes after them.", "values": {"refractive_index_at_long_wavelengths": 1.85, "electronic_permittivity": 3.41, "refractive_index_at_589_nm": 1.88, "refractive_index_at_589_nm_by_polarisation": {"at 16° from c": 1.87, "along b": 1.88, "at 15° from a": 1.89}, "birefringence_at_long_wavelengths": 0.02, "birefringence_at_589_nm": 0.021, "abbe_number": 37, "onset_of_direct_absorption_at_1_per_μm_eV": 4.93, "onset_above_band_gap_eV": 0.47, "onset_of_direct_absorption_at_10_per_μm_eV": 5.89, "direct_absorption_at_589_nm_per_μm": 0, "efficiency_of_an_ideal_solar_cell_0.5_μm_thick_by_direct_absorption_percent": 0.0}, "structure": {"cell": {"a": 12.358, "b": 4.261, "c": 7.819, "beta": 120.85}, "sites": [["Ra", "4i", 0.1905, 0, 0.7403], ["Cd", "2a", 0, 0, 0], ["O", "4i", 0.1812, 0, 0.0716], ["Cl", "4i", 0.4394, 0, 0.6684]], "relaxed_in": "r²SCAN+rVV10", "starting_structure": "a guess, made by putting other elements into another crystal's structure, with its cell estimated from like compounds, by learned potentials and a fit to DFT's volumes"}, "ground_state": {"method": "r²SCAN+rVV10", "program": "dft", "energy_above_hull_meV_per_atom": 23, "magnetic_order": "none"}, "notes_on_the_results": {"notes": ["Every transition is moved up by 0.99 eV, which makes the least direct gap 4.82 eV, as in HSE06. The band gap in HSE06 is 4.46 eV, and without phonons nothing is absorbed between the two.", "The transition across r²SCAN+rVV10's least direct gap, at Γ, is forbidden or nearly so: its Kane energy 2|p|²/m is under 0.01 eV. The first transition at that point whose mean Kane energy is 1 eV or more lies 0.12 eV higher.", "Some polarisation reaches 1 per μm at 4.88 eV, and at 5.50 eV all of them do, a spread of 0.62 eV. The first polarisation lies along b and the last perpendicular to the bc plane, 90° apart.", "Up to 12 eV, the mean ε₂, smoothed by 0.1 eV, has peaks of 3.8 at 7.2 eV, 3.9 at 7.8 eV and 4.5 at 9.6 eV.", "Spin–orbit coupling, which is left out, narrows the least direct gap by 0.15 eV, and may move the onsets by as much.", "The onsets share the error of HSE06's gap. In our tests on crystals other than halides to which it gave 4 to 6 eV, HSE06 missed 14 measured band gaps by 0.4 eV on average, nearly always too narrow, and 28 edges of absorption by as much, either way."]}, "run_times": {"this_property": ["HSE06 single point with band energies (7 atoms, 36 k-points, bands at 4 k-points): 12 s on 16 vCPUs (Intel Xeon).", "r²SCAN+rVV10 single point with independent-particle optics, 2 runs (7 atoms, 108 k-points): 31 s (1 k-point for the optics, 27 empty bands) and 6.1 min (43 empty bands, k·p interpolation between the k-points) on 4 vCPUs (Intel Xeon).", "Together these used 30 vCPU-minutes."]}}